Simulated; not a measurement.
{"series": "The cleavage of ζ-Fe2N-type Mo2C", "what_changes": "the plane", "about": "These values are gathered from the members' own records, and the series may have further members that aren't given here. A pair of members is compared in the methods that have both. The methods disagree on it if two put it in opposite orders, each by more than any stated margin, and it's otherwise too close to tell if one is within that margin. Signs are counted likewise. A percentage is null where the mean size is within the margin. Agreement between methods doesn't show that they're right.", "quantities": [{"quantity": "the lowest relaxed work of separation, in J/m²", "methods_and_checks": ["The work of separation is the energy to part the crystal at a cut, per unit area, and so is the sum of the two new faces' energies. The rigid one moves the two sides apart with no atom relaxed, and the traction is its slope with the opening. r²SCAN relaxed a member in VASP 6.6.1 (a patched build), and any other functional is a single point on its structures, strained to its own lattice but for HSE06 and r²SCAN+rVV10. The main method missed its check against published measurements, most of them taken from abstracts or at second hand: Griffith's toughness was off by 64% (1.3 MPa√m) at the median of 12 measured planes of metallic crystals, and too low in 9, as plastic flow adds to the real one, and the order was right in 60% of the pairs whose measurements differ by over 30%. The plane of lowest toughness was one that is seen to cleave most readily in 36 of 47 crystals."], "members": [{"member": "(0 1 0)", "note": "No wider cell was searched. From either of two starts, a single point for PBEsol's value kept under half the moments of the state that it repeats, so it may be another magnetic state's. r²SCAN gave the host's atoms at the faces moments of up to 0.48 μB, though the crystal isn't a magnet. It tends to overstate metals' magnetism.", "r2SCAN": 6.19, "PBEsol": 6.78, "RPBE": 5.51, "r2SCAN+rVV10": 6.88}, {"member": "(0 0 1)", "note": "No wider cell was searched.", "r2SCAN": 6.56, "PBEsol": 7.15, "RPBE": 5.83, "r2SCAN+rVV10": 7.25}, {"member": "(1 0 0)", "note": "No wider cell was searched.", "r2SCAN": 6.23, "PBEsol": 6.76, "RPBE": 5.53, "r2SCAN+rVV10": 6.91}], "agreement": {"margin": 0.03, "all methods": {"on_each_member's_sign": {"agree": 3, "disagree": 0}, "on_each_pair's_order": {"agree": 2, "disagree": 0, "too_close_to_tell": 1}}, "PBEsol against r2SCAN": {"on_each_member's_sign": {"agree": 3, "disagree": 0}, "on_each_pair's_order": {"agree": 2, "disagree": 0, "too_close_to_tell": 1}, "mean_difference": 0.57, "mean_absolute_difference_as_percent_of_the_mean_size": 9.0, "mean_absolute_difference_in_changes_between_members_as_percent_of_their_mean_size": 16.2}, "RPBE against r2SCAN": {"on_each_member's_sign": {"agree": 3, "disagree": 0}, "on_each_pair's_order": {"agree": 2, "disagree": 0, "too_close_to_tell": 1}, "mean_difference": -0.703, "mean_absolute_difference_as_percent_of_the_mean_size": 11.1, "mean_absolute_difference_in_changes_between_members_as_percent_of_their_mean_size": 13.5}, "r2SCAN+rVV10 against r2SCAN": {"on_each_member's_sign": {"agree": 3, "disagree": 0}, "on_each_pair's_order": {"agree": 2, "disagree": 0, "too_close_to_tell": 1}, "mean_difference": 0.687, "mean_absolute_difference_as_percent_of_the_mean_size": 10.9, "mean_absolute_difference_in_changes_between_members_as_percent_of_their_mean_size": 2.7}}}, {"quantity": "the rigid work of separation, in J/m²", "methods_and_checks": ["The work of separation is the energy to part the crystal at a cut, per unit area, and so is the sum of the two new faces' energies. The rigid one moves the two sides apart with no atom relaxed, and the traction is its slope with the opening. r²SCAN relaxed a member in VASP 6.6.1 (a patched build), and any other functional is a single point on its structures, strained to its own lattice but for HSE06 and r²SCAN+rVV10. The main method missed its check against published measurements, most of them taken from abstracts or at second hand: Griffith's toughness was off by 64% (1.3 MPa√m) at the median of 12 measured planes of metallic crystals, and too low in 9, as plastic flow adds to the real one, and the order was right in 60% of the pairs whose measurements differ by over 30%. The plane of lowest toughness was one that is seen to cleave most readily in 36 of 47 crystals."], "members": [{"member": "(0 1 0)", "note": "No wider cell was searched. From either of two starts, a single point for PBEsol's value kept under half the moments of the state that it repeats, so it may be another magnetic state's. r²SCAN gave the host's atoms at the faces moments of up to 0.48 μB, though the crystal isn't a magnet. It tends to overstate metals' magnetism.", "r2SCAN": 7.33, "PBEsol": 7.87, "RPBE": 6.57, "r2SCAN+rVV10": 8.02}, {"member": "(0 0 1)", "note": "No wider cell was searched.", "r2SCAN": 7.44, "PBEsol": 7.94, "RPBE": 6.61, "r2SCAN+rVV10": 8.15}, {"member": "(1 0 0)", "note": "No wider cell was searched.", "r2SCAN": 7.12, "PBEsol": 7.58, "RPBE": 6.32, "r2SCAN+rVV10": 7.82}], "agreement": {"margin": 0.03, "all methods": {"on_each_member's_sign": {"agree": 3, "disagree": 0}, "on_each_pair's_order": {"agree": 3, "disagree": 0}}, "PBEsol against r2SCAN": {"on_each_member's_sign": {"agree": 3, "disagree": 0}, "on_each_pair's_order": {"agree": 3, "disagree": 0}, "mean_difference": 0.5, "mean_absolute_difference_as_percent_of_the_mean_size": 6.9, "mean_absolute_difference_in_changes_between_members_as_percent_of_their_mean_size": 25.0}, "RPBE against r2SCAN": {"on_each_member's_sign": {"agree": 3, "disagree": 0}, "on_each_pair's_order": {"agree": 3, "disagree": 0}, "mean_difference": -0.797, "mean_absolute_difference_as_percent_of_the_mean_size": 10.9, "mean_absolute_difference_in_changes_between_members_as_percent_of_their_mean_size": 21.9}, "r2SCAN+rVV10 against r2SCAN": {"on_each_member's_sign": {"agree": 3, "disagree": 0}, "on_each_pair's_order": {"agree": 3, "disagree": 0}, "mean_difference": 0.7, "mean_absolute_difference_as_percent_of_the_mean_size": 9.6, "mean_absolute_difference_in_changes_between_members_as_percent_of_their_mean_size": 6.3}}}, {"quantity": "the peak of the rigid traction, in GPa", "methods_and_checks": ["The work of separation is the energy to part the crystal at a cut, per unit area, and so is the sum of the two new faces' energies. The rigid one moves the two sides apart with no atom relaxed, and the traction is its slope with the opening. r²SCAN relaxed a member in VASP 6.6.1 (a patched build), and any other functional is a single point on its structures, strained to its own lattice but for HSE06 and r²SCAN+rVV10. The main method missed its check against published measurements, most of them taken from abstracts or at second hand: Griffith's toughness was off by 64% (1.3 MPa√m) at the median of 12 measured planes of metallic crystals, and too low in 9, as plastic flow adds to the real one, and the order was right in 60% of the pairs whose measurements differ by over 30%. The plane of lowest toughness was one that is seen to cleave most readily in 36 of 47 crystals."], "members": [{"member": "(0 1 0)", "note": "No wider cell was searched. From either of two starts, a single point for PBEsol's value kept under half the moments of the state that it repeats, so it may be another magnetic state's. r²SCAN gave the host's atoms at the faces moments of up to 0.48 μB, though the crystal isn't a magnet. It tends to overstate metals' magnetism.", "r2SCAN": 47.6, "PBEsol": 50.5, "RPBE": 43.7, "r2SCAN+rVV10": 49.4}, {"member": "(0 0 1)", "note": "No wider cell was searched.", "r2SCAN": 50.6, "PBEsol": 53.9, "RPBE": 46.9, "r2SCAN+rVV10": 52.4}, {"member": "(1 0 0)", "note": "No wider cell was searched.", "r2SCAN": 49.5, "PBEsol": 52.6, "RPBE": 45.7, "r2SCAN+rVV10": 51.2}], "agreement": {"margin": 0.3, "all methods": {"on_each_member's_sign": {"agree": 3, "disagree": 0}, "on_each_pair's_order": {"agree": 3, "disagree": 0}}, "PBEsol against r2SCAN": {"on_each_member's_sign": {"agree": 3, "disagree": 0}, "on_each_pair's_order": {"agree": 3, "disagree": 0}, "mean_difference": 3.1, "mean_absolute_difference_as_percent_of_the_mean_size": 6.3, "mean_absolute_difference_in_changes_between_members_as_percent_of_their_mean_size": 13.3}, "RPBE against r2SCAN": {"on_each_member's_sign": {"agree": 3, "disagree": 0}, "on_each_pair's_order": {"agree": 3, "disagree": 0}, "mean_difference": -3.8, "mean_absolute_difference_as_percent_of_the_mean_size": 7.7, "mean_absolute_difference_in_changes_between_members_as_percent_of_their_mean_size": 6.7}, "r2SCAN+rVV10 against r2SCAN": {"on_each_member's_sign": {"agree": 3, "disagree": 0}, "on_each_pair's_order": {"agree": 3, "disagree": 0}, "mean_difference": 1.77, "mean_absolute_difference_as_percent_of_the_mean_size": 3.6, "mean_absolute_difference_in_changes_between_members_as_percent_of_their_mean_size": 3.3}}}, {"quantity": "Griffith's toughness at its least, in MPa√m", "methods_and_checks": ["The work of separation is the energy to part the crystal at a cut, per unit area, and so is the sum of the two new faces' energies. The rigid one moves the two sides apart with no atom relaxed, and the traction is its slope with the opening. r²SCAN relaxed a member in VASP 6.6.1 (a patched build), and any other functional is a single point on its structures, strained to its own lattice but for HSE06 and r²SCAN+rVV10. The main method missed its check against published measurements, most of them taken from abstracts or at second hand: Griffith's toughness was off by 64% (1.3 MPa√m) at the median of 12 measured planes of metallic crystals, and too low in 9, as plastic flow adds to the real one, and the order was right in 60% of the pairs whose measurements differ by over 30%. The plane of lowest toughness was one that is seen to cleave most readily in 36 of 47 crystals."], "members": [{"member": "(0 1 0)", "note": "No wider cell was searched. From either of two starts, a single point for PBEsol's value kept under half the moments of the state that it repeats, so it may be another magnetic state's. r²SCAN gave the host's atoms at the faces moments of up to 0.48 μB, though the crystal isn't a magnet. It tends to overstate metals' magnetism.", "r2SCAN": 1.63}, {"member": "(0 0 1)", "note": "No wider cell was searched.", "r2SCAN": 1.68}, {"member": "(1 0 0)", "note": "No wider cell was searched.", "r2SCAN": 1.63}]}]}